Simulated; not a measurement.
{"formula": "MnAu2Zn", "space_group": "P4/mmm", "property": "relaxed structure and formation energy", "method": {"name": "r²SCAN", "program": "our DFT code", "known_error": "On magnetic metals in our tests, it missed measured formation enthalpies by 0.08 eV per atom and volumes by 2% on average. Its competing phases and elements may have used any of our builds. Put on one zero, their energies agreed within 0.13 meV per atom in nine of ten, but about one magnetic run in fifty ended in another state."}, "notes": ["A learned potential took the relaxation's first steps, and DFT finished it. No distortion of lower symmetry was looked for, except any that an order of spins or orbitals brings, so the crystal may be unstable against one.", "The values with spin–orbit coupling rest on a further run, with no atom moved and the spins started along c. All the others leave it out. In our tests on six compounds, our DFT code and VASP differed by 0.01 eV per atom on average in the coupling's effect on the formation energy.", "The hull is built from a list of measured and predicted phases of these elements, in the same method. Most of those were relaxed by a learned potential and then loosely by DFT, which in a few left the potential's cell as it was.", "In our tests the cohesive energies of 22 transition metals missed by 0.4 eV per atom on average, and a compound carries its elements' errors in proportion.", "The states at the Fermi level are averaged over about 0.1 eV.", "The formation energy is relative to antiferromagnetic δ-Mn (lower in r²SCAN than its usual form), fcc Au and hcp Zn.", "r²SCAN can give a metal moments that are too large, or that the real one lacks, and can choose the wrong order."], "values": {"formation_energy_eV_per_atom": -0.287, "energy_above_hull_meV_per_atom": 1, "cohesive_energy_eV_per_atom": 3.17, "band_gap_eV": 0.0, "states_at_fermi_level_per_eV_per_atom": 0.29, "unenhanced_sommerfeld_coefficient_mJ_per_K2_per_mol_of_atoms": 0.69, "density_g_per_cm3": 13.31, "volume_Å3_per_atom": 16.04, "magnetic_order": "antiferromagnetic", "kind_of_order_is_decided_in_this_method": true, "net_moment_μB_per_formula_unit": 0.0, "formation_energy_with_spin_orbit_eV_per_atom": -0.301, "band_gap_with_spin_orbit_eV": 0.0, "states_at_fermi_level_with_spin_orbit_per_eV_per_atom": 0.28, "dimensions_of_bonding": 3, "is_polar": false, "nearest_neighbours_Å": {"Au–Zn": 2.76, "Mn–Au": 2.76}, "neighbours": {"Mn": "8 Au at 2.76 Å and 4 Zn at 3.08 Å", "Au": "4 Mn at 2.76 Å, 4 Zn at 2.76 Å and 4 Au at 3.08 Å", "Zn": "8 Au at 2.76 Å and 4 Mn at 3.08 Å"}, "shortest_distances_of_other_pairs_Å": {"Mn–Mn": 3.39, "Zn–Zn": 3.39}, "lowest_mixture_of_other_formulas": [{"formula": "MnAu", "space_group": "P4/mmm", "share_of_atoms": 0.5, "formation_energy_eV_per_atom": -0.345, "structure_is_from": "the Materials Project"}, {"formula": "AuZn", "space_group": "P2_13", "share_of_atoms": 0.5, "formation_energy_eV_per_atom": -0.232, "structure_is_by_analogy": true}], "energy_above_that_mixture_meV_per_atom": 1}, "measured": ["Measured on Au2MnZn (B2, Pm-3m): saturation moment per atom 1.15 μB."], "structure": {"cell": {"a": 4.35, "c": 3.39}, "sites": [["Mn", "1a", 0, 0, 0], ["Au", "2e", 0, 0.5, 0.5], ["Zn", "1c", 0.5, 0.5, 0]], "relaxed_in": "r²SCAN", "before_relaxation": {"source": "a calculated one from the Alexandria database", "space_group": "P4/mmm", "cell": {"a": 4.322, "c": 3.518}, "sites": [["Mn", "1a", 0, 0, 0], ["Au", "2e", 0, 0.5, 0.5], ["Zn", "1c", 0.5, 0.5, 0]]}}, "notes_on_the_results": {"notes": ["The AuZn in the mixture lies 10 meV per atom below a measured form, which is in space group Pm-3m (COD 1510322).", "Another structure of this formula, one from the Materials Project in space group Fm-3m, lies 8 meV per atom above the crystal."]}, "run_times": {"relaxation_and_ground_state": ["The learned potential PET-OMat, first guess at the structure, which DFT may not use (4 atoms): 6 s on 4 vCPUs (AMD EPYC).", "Our DFT code, r²SCAN single point, 13 runs (spin-polarised): from 10 s (4 atoms, 128 k-points) to 56 s (8 atoms, 640 k-points) on 4 vCPUs (Intel Xeon), summing to 4.4 min.", "Our DFT code, r²SCAN single point, 3 runs (16 atoms, spin-polarised, light settings): from 16 s (196 k-points) to 25 s (256 k-points) on 16 vCPUs (Intel Xeon), summing to 61 s.", "Our DFT code, r²SCAN relaxation (4 atoms, 588 k-points, spin-polarised, 7 steps): 24 s on 4 vCPUs (Intel Xeon).", "Our DFT code, r²SCAN relaxation, 3 runs (spin-polarised): from 23 s (8 atoms, 300 k-points, 11 steps) to 44 s (8 atoms, 640 k-points, 10 steps) on 16 vCPUs (Intel Xeon), summing to 99 s.", "Our DFT code, r²SCAN single point with band energies (8 atoms, 640 k-points, bands at 183 k-points, spin-polarised): 15 s on 16 vCPUs (Intel Xeon).", "Our DFT code, r²SCAN single point with density of states (8 atoms, 225 k-points, 1,800-point k-mesh for the density of states, spin-polarised): 13 s on 16 vCPUs (Intel Xeon).", "Our DFT code, r²SCAN+SOC single point with density of states (8 atoms, 225 k-points, 1,800-point k-mesh for the density of states): 35 s on 16 vCPUs (Intel Xeon).", "Together these used 79 vCPU-minutes."]}}